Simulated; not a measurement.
{"film": "amorphous In–Ga–Zn oxide (In:Ga:Zn = 1:1:2)", "defect": "two H in an oxygen vacancy", "series": "Pairs of H in oxygen vacancies in amorphous In–Ga–Zn oxide (In:Ga:Zn = 1:1:2), from site to site", "method": "Plane-wave PAW DFT in our DFT code, at the one k-point (¼, ¼, ¼) and at the film's own fixed lattice. r²SCAN found the structures, with the middle of a smooth cutoff at 330 eV in the searches and then at 540 eV. HSE06, DD-PBE0 and HISS are single points at those structures, at 510 eV. DD-PBE0 has 1/ε∞ = 0.28 of exact exchange, by the film's calculated ε∞, and HISS is a double range-separated hybrid. An even number of electrons was relaxed without spin, and then tested for a lower magnetic state in r²SCAN, but in the hybrids only at saddles with a narrow gap. \"HSE06, relaxed\" is no single point, but has each structure converged again in HSE06. At each charge DFT relaxed starting structures about the site, and for a full shell that stayed there a learned potential proposed more. The lowest form at the site was taken, which needn't be the lowest in the cell. Where hops were searched, it then settled, step by step, into any lower minimum that it reaches with its electrons kept, either over less than 0.2 eV or, if that minimum is no hop away, by a way no higher than its lowest hop. Values are for the settled form unless they say otherwise. At charge 0 only forms with both H on metals were searched, and others may lie lower. At +2, which was searched less widely, the pair is H₂, or one H on metal with a hydroxyl near it. A formation energy has the Fermi level at the conduction edge, counts O from ½O₂ and H from ½H₂ at rest, and has Kumagai and Oba's correction for a charge's images. A level (q/q′) is the Fermi level at which those charges tie. Levels are counted from the same method's conduction edge in the perfect cell, with its atoms at rest, so a negative one is in the gap and a positive one in the band. That edge is at Γ, from a 2×2×2 mesh. Electrons that spread over more than a quarter of the atoms are the band's, and give no value. Atoms' shares and charges, lengths and harmonic wavenumbers are r²SCAN's. A free energy adds the ideal gas and three modes for each atom that comes or goes, and no other change in the film's vibrations or edges. To see whether the glass itself had relaxed, each full shell's form was undone, with any missing O put back in the best of up to 25 holes. A form one hop away wasn't, and may include such a gain. It's the end of one of the lowest few hops, and others may end lower. In, Ga and Zn count as bonded to O within 2.65, 2.35 and 2.5 Å, and to H within 2.45, 2.2 and 2.25. A bond to O is broken or made if it passes that by 0.15 Å on both sides. Coordinates are in Å from the O, the vacant site, the H or the middle of two H.", "film's_making": "The film is modelled by 8 cubic, periodic and stoichiometric cells of 162 atoms, with no surface and no hydrogen of their own. A learned potential cooled each from a melt, at 30 K/ps from 1,900 to 700 K, at no pressure. Most compositions were cooled more slowly, but those like this one then tend to crystallise. r²SCAN relaxed the cells to zero pressure, though a cube keeps a shear stress of about 1 GPa, and aged them: it put a vacancy (neutral, and +2) or a proton at each O, or a hydride beside each metal atom, relaxed, undid that and relaxed again, and kept any form that was over 0.04 eV lower with no O–O or metal–metal bond. A wider search can still find lower ones. A sputtered or ALD film isn't made so, and its structure may differ.", "known_errors": "At 34 sites r²SCAN's search was repeated with twice the effort and another seed. Of their 60 forms, 49 kept their energy within 0.05 eV. Seven came out lower, by up to 0.4 eV (about 30% of r²SCAN's gap), and four higher, by up to 0.75. Forms in five compositions were relaxed again in cells eight times as large, in r²SCAN at the lower cutoff and with no new search. Some bare vacancies then gave their electrons to the band, and fell by 0.4 to 1.5 eV (30% of r²SCAN's gap or more), so the small cell can hold forms that a film wouldn't. They were all three neutral ones whose filled level lay within 0.3 eV of the conduction edge, three of 13 from there to 0.7, and seven of nine at +1 within 0.6, but none of 13 deeper forms. With electrons kept at the defect, 39 levels moved by 0.05 eV (root mean square; 4% of that gap), and 81 formation energies by 0.06, but 20 others, in which more than five atoms move over 0.5 Å, by 0.18 (15%). At the same structures, 16 r²SCAN levels differed in VASP by 0.04 eV, and 40 formation energies by 0.07 (root mean squares; 3 and 5% of the gap). From each method's conduction edge, 29 levels lay on average 0.57 eV higher in r²SCAN than in the RPA with G₀W₀'s edge, and 0.40 higher in HSE06 (19 and 14% of G₀W₀'s gap). DD-PBE0's and HISS's differed from the RPA's by 2 and 5% of it (root mean squares), though their gaps are 17% wider.", "lab_check": "We found no measured thermodynamic level or formation energy of this defect in an amorphous film, so those and their trends with composition are unchecked. HSE06's gap of amorphous InGaZnO₄ is 21% under measured ones, and DD-PBE0's and HISS's are 8 to 9% over.", "cell": {"atoms": "In18 Ga18 Zn36 O90", "side_Å": 12.81, "film's_density_g/cm³": 5.67}, "site": "cell 1, site 73 (In2Zn2), an O that was chosen at random, apart from its cell's others", "that_O_in_the_perfect_film": {"its_metals_(and_how_many_O_each_has)": "In at 2.04 Å (5 O), Zn at 2.07 Å (4 O), Zn at 2.10 Å (4 O), In at 2.17 Å (5 O)", "Bader_charge_e": -1.29, "electron's_potential_energy_over_the_mean_at_O_eV": -0.17}, "cell's_gap_eV": {"r²SCAN": 1.35, "HSE06": 2.51, "DD-PBE0": 3.5, "HISS": 3.42, "HSE06, relaxed": 2.56}, "calculated_static_permittivity_in_the_correction": 11.5, "charges": [{"charge": "+2", "starting_structures": "31, of which 1 went to another place or bonding", "hydrogen_is": "one H on metal and a hydroxyl", "hydrogen": [{"nearest_O_Å": 2.574, "its_metals": "In at 1.72 Å (4 O)", "other_H_Å": 2.098, "Bader_charge_e": -0.35}, {"nearest_O_Å": 0.967, "next_O_Å": 2.64, "between_those_O_Å": 3.6, "nearest_O's_metals": "Zn at 2.00 Å (4 O), Zn at 2.04 Å (4 O), In at 2.39 Å (6 O)", "other_H_Å": 2.098, "Bader_charge_e": 0.57}], "from_the_chosen_site_Å": 1.06, "film's_change": {"furthest_move": "Zn by 1.32 Å", "move_over_0.5_Å": "4 Zn, 1 In and 4 O", "bonds_broken": "1 In–O and 5 Zn–O", "bonds_made": "1 In–O and 6 Zn–O"}, "atoms_within_3.5_Å_xyz": "H -0.11 -0.27 -1.01; H 0.11 0.27 1.01; O -0.49 1.01 1.19; O 1.44 -1.94 0.42; Zn 2.49 -0.29 -0.06; Zn -0.41 -2.44 0.95; In 0.26 2.68 -0.33; In -0.88 -0.91 -2.41; Zn -2.32 0.22 1.41; O 2.16 1.66 0.01; O -2.09 -1.64 0.96", "H's_wavenumbers_cm⁻¹": [3713, 1818, 814, 662, 490, 434], "formation_energy_eV": {"r²SCAN": 2.51, "HSE06": 2.78, "DD-PBE0": 3.65, "HISS": 3.81, "HSE06, relaxed": 2.86}, "of_which_the_images'_correction_in_r²SCAN_eV": 0.48, "to_add_for_a_free_energy_eV": {"note": "Those two gases can't be in equilibrium together. In H₂, water sets a far lower potential for O, which wasn't calculated."}}, {"charge": "+1", "starting_structures": "2, of which 1 trapped their charge elsewhere in the film and 1 gave electrons to the conduction band", "no_form": "r²SCAN found none here, and the hybrids weren't tried."}, {"charge": "0", "starting_structures": "39", "hydrogen_is": "two H on metals", "hydrogen": [{"nearest_O_Å": 2.595, "its_metals": "Zn at 1.70 Å (3 O), In at 1.85 Å (5 O)", "other_H_Å": 2.232, "Bader_charge_e": -0.44}, {"nearest_O_Å": 2.578, "its_metals": "In at 1.71 Å (4 O), Zn at 1.84 Å (3 O)", "other_H_Å": 2.232, "Bader_charge_e": -0.4}], "from_the_chosen_site_Å": 0.25, "film's_change": {"furthest_move": "Zn by 1.19 Å", "move_over_0.5_Å": "2 Zn, 4 O and 1 In", "bonds_broken": "1 In–O and 3 Zn–O", "bonds_made": "2 In–O and 2 Zn–O"}, "atoms_within_3.5_Å_xyz": "H 0.81 0.77 -0.01; H -0.81 -0.77 0.01; Zn 2.08 -0.20 0.54; Zn -0.38 -1.28 1.73; In -0.20 2.20 0.61; In -1.23 -1.11 -1.61; O -0.74 0.62 2.18; O 1.35 -1.95 1.28; O -0.33 2.47 -1.61; O 3.14 -0.41 -1.04; O -0.35 -0.34 -3.33; O -2.24 -1.79 1.89; O 2.88 1.27 1.50", "H's_wavenumbers_cm⁻¹": [1963, 1608, 904, 716, 516, 411], "formation_energy_eV": {"r²SCAN": 3.54, "HSE06": 3.33, "DD-PBE0": 3.33, "HISS": 3.5, "HSE06, relaxed": 3.33}, "a_lower_form_one_hop_away": {"hop": "from two H on metals to one H on metal and a hydroxyl", "barrier_in_r²SCAN_eV": 0.73, "formation_energy_eV": {"r²SCAN": 3.19, "HSE06": 2.94, "DD-PBE0": 3.0, "HISS": 3.45, "HSE06, relaxed": 2.95}}, "to_add_for_a_free_energy_eV": {"note": "Those two gases can't be in equilibrium together. In H₂, water sets a far lower potential for O, which wasn't calculated."}}], "level_(+2/0)_from_the_conduction_edge_eV": {"r²SCAN": 0.52, "HSE06": 0.27, "DD-PBE0": -0.16, "HISS": -0.15, "HSE06, relaxed": 0.24}, "that_level_with_the_lower_forms_one_hop_away_eV": {"r²SCAN": 0.34, "HSE06": 0.08, "DD-PBE0": -0.32, "HISS": -0.18, "HSE06, relaxed": 0.04}, "stable_charge_at_the_conduction_edge,_before_any_hop": {"r²SCAN": "+2", "HSE06": "+2", "DD-PBE0": "0", "HISS": "0", "HSE06, relaxed": "+2"}, "those_methods_agree_on_it": false, "formation_energy_of_this_site's_vacancy_with_no_H,_before_any_settling_elsewhere,_by_charge_eV": {"+2": {"r²SCAN": 3.65, "HSE06": 4.01, "DD-PBE0": 4.94, "HISS": 5.29, "HSE06, relaxed": 4.07}, "0": {"r²SCAN": 2.88, "HSE06": 2.69, "DD-PBE0": 2.77, "HISS": 3.24, "HSE06, relaxed": 2.68}}, "energy_of_filling_it_from_H₂,_for_each_H,_with_electrons_at_the_conduction_edge_eV": {"from charge 0 to 0": {"r²SCAN": 0.33, "HSE06": 0.32, "DD-PBE0": 0.28, "HISS": 0.13, "HSE06, relaxed": 0.33}, "from charge +2 to 0": {"r²SCAN": -0.06, "HSE06": -0.34, "DD-PBE0": -0.81, "HISS": -0.9, "HSE06, relaxed": -0.37}}, "repeats": [{"method": "Exact exchange with RPA correlation in our DFT code, on r²SCAN's orbitals, with a screening cutoff of 200 eV and at the same k-point and structures. The program warns of so coarse a mesh, but in one InGaZnO₄ cell a 2×2×2 one moved a level and two barriers by under 0.01 eV (about 1% of a barrier). The gap and the edge are G₀W₀'s, on r²SCAN, with a 2×2×2 mesh and a screening cutoff of 100 eV, and the images' correction is r²SCAN's.", "cell's_gap_eV": 2.98, "level_(+2/0)_from_the_conduction_edge_eV": -0.12}], "note_on_the_runs": "A run of rough relaxations has up to four, with the time of all and the steps of the longest.", "run_times": ["rough r²SCAN relaxations of a search, in our DFT code, 35 runs (162 to 163 atoms): 63 to 640 s each on 8 vCPUs (AMD EPYC).", "relaxations with a learned potential, and not DFT, 2 runs (163 atoms): 4 to 7 s each on one shared H100.", "r²SCAN relaxation and single point, in our DFT code, 4 runs (162 to 163 atoms): 170 to 268 s each on 8 vCPUs (AMD EPYC).", "single points in HSE06, DD-PBE0, HISS, with the search for lower states, in our DFT code, 3 runs (162 to 163 atoms): 40 to 44 s each on one H200.", "HSE06 relaxation and single point, in our DFT code, 3 runs (162 to 163 atoms): 21 to 27 s each on one H200.", "r²SCAN force constants by finite differences, in our DFT code, 3 runs (162 to 163 atoms): 216 to 668 s each on 8 vCPUs (AMD EPYC).", "the molecule O₂ in each method, in our DFT code (2 atoms): 54 s on one H200.", "the molecule H₂ in each method, in our DFT code (2 atoms): 43 s on one H200.", "single point with r²SCAN, then GW, in our DFT code (162 atoms): 43 s on one H200.", "single point with r²SCAN, then the RPA, in our DFT code, 2 runs (163 atoms): 89 to 90 s each on one H200.", "rough r²SCAN relaxations of a search, in our DFT code (162 atoms): 8 s on one H200.", "r²SCAN relaxation and single point, in our DFT code (162 atoms): 14 s on one H200.", "single points in r²SCAN, HSE06, DD-PBE0, HISS, with the search for lower states, in our DFT code (162 atoms): 114 s on one H200.", "single points in HSE06, with the search for lower states, in our DFT code (162 atoms): 39 s on one H200."]}